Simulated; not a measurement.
{"formula": "Sn2MoF8", "space_group": "P-1", "property": "magnetic ordering temperature, exchange couplings and magnons", "method": {"name": "r²SCAN+U+rVV10 (U = 2.7 eV on Mo) fit to collinear orders' energies, with a classical Monte Carlo", "program": "The DFT code and UppASD 6.0.2", "known_error": "On oxides and fluorides with a U it was mostly too low, and came within a quarter of the measured ordering temperature for 7 of 9 in our first test but only 1 of 11 in a second, where it gave 0.1 to 2 times the measured one, and it was far too high for a ferromagnetic iodide."}, "notes": ["These values belong to the calculated collinear order, which may well not be the real one, and another order would have others.", "The couplings are from the energies of collinear orders, with the relaxed crystal held. 14 runs were made, in cells of up to 22 atoms. The k-meshes have 30 to 36 points.", "The model leaves out anisotropy, which can hold a collinear order against a small gain.", "The Curie–Weiss temperature is much rougher than an ordering temperature, and can have the wrong sign where couplings compete.", "A coupling's neighbours are the number of such pairs that an atom of its first site has, on average.", "With the same couplings, quantum spins S would have mean-field and Curie–Weiss temperatures (S + 1)/S times as large as these classical ones.", "With a U the couplings and magnons may still be too strong. Classical spins order too low, which can hide that in the temperature.", "The values leave out spin–orbit coupling.", "The remaining notes are on the crystal's structure and ground state.", "r²SCAN+U+rVV10 can choose the wrong magnetic order, or give one to a crystal that really has none.", "With a U, an order of the d orbitals can distort a crystal far more than it really does."], "caution": "Some of these results are doubtful; see the notes after them.", "values": {"curie_temperature_K": null, "mean_field_temperature_K": null, "curie_weiss_temperature_K": 1.0, "model_keeps_the_order": false, "magnon_bandwidth_meV": null, "mean_spins_with_what_they_induce_μB": {"Mo": 2.0}, "chief_couplings": [{"pair": "Mo–Mo", "distance_Å": 5.09, "neighbours": 2, "J_meV": 0.03}, {"pair": "Mo–Mo", "distance_Å": 5.3, "neighbours": 2, "J_meV": 0.13}, {"pair": "Mo–Mo", "distance_Å": 6.81, "neighbours": 2, "J_meV": 0.02}, {"pair": "Mo–Mo", "distance_Å": 6.99, "neighbours": 2, "J_meV": -0.04}, {"pair": "Mo–Mo", "distance_Å": 7.16, "neighbours": 2, "J_meV": -0.03}, {"pair": "Mo–Mo", "distance_Å": 7.43, "neighbours": 2, "J_meV": 0.02}, {"pair": "Mo–Mo", "distance_Å": 7.78, "neighbours": 2, "J_meV": 0.0}]}, "structure": {"cell": {"a": 5.09, "b": 5.304, "c": 6.807, "alpha": 74.56, "beta": 70.3, "gamma": 87.02}, "sites": [["Sn", "2i", 0.3154, 0.3974, 0.3339], ["Mo", "1a", 0, 0, 0], ["F", "2i", 0.1085, 0.7044, 0.5095], ["F", "2i", 0.1707, 0.6501, 0.0801], ["F", "2i", 0.2403, 0.1407, 0.1182], ["F", "2i", 0.2859, 0.0992, 0.7183]], "relaxed_in": "r²SCAN+U+rVV10 (U = 2.7 eV on Mo)", "starting_structure": "a calculated one from the Alexandria database"}, "ground_state": {"method": "r²SCAN+U+rVV10", "program": "dft", "energy_above_hull_meV_per_atom": 75, "magnetic_order": "ferromagnetic", "kind_of_order_is_decided_in_this_method": false}, "notes_on_the_results": {"notes": ["They are fitted to E = −Σ J e·e over pairs of unit vectors, so a positive J favours parallel spins. There are 7 couplings, out to 7.8 Å, which take in those of longer bonds. The fit has no separate term for one bond within that reach, at 7.54 Å, so its coupling is either missing or taken in by others. They have as many terms as there are energies, so nothing tests the fit. One of the orders lies 0.09 meV per spin below the calculated order.", "All of one atom's couplings add up to: Mo +0.26 meV.", "Cooled in UppASD, the model ends in another collinear order, 0.09 meV per spin below this order. That gain is 40.4% of the cooled state's energy. In that state the Mo–Mo pairs at 6.99 Å that are parallel in this order have a mean cosine of −1.00, and the Mo–Mo pairs at 7.16 Å that are parallel in this order have a mean cosine of −1.00.", "In a classical Monte Carlo (UppASD) the cooled state orders at 1.1 K, against 1.7 K in mean field. Since that state isn't the collinear order that was calculated, neither of its temperatures is given as a value.", "The remaining notes are on the crystal's structure and ground state.", "The crystal's relaxation began in space group C2/m with 11 atoms in the primitive cell, and didn't keep that symmetry.", "Started from a learned potential's guess instead, DFT relaxes the crystal into another form, with space group P-1 and 14.43 Å³ per atom, which is 14 meV per atom lower, and which the energy above the hull doesn't count.", "The magnetic order is undecided, since the lowest states are too close to rank with confidence.", "The gap depends on the order: in r²SCAN+U+rVV10 and on the same k-points, another state, with opposed spins and no net moment, has a gap that is 0.16 eV wider.", "The gap in r²SCAN+U+rVV10 may be too narrow, but a U on Mo or W can also open a gap in a crystal that is really a metal."]}, "run_times": {"this_property": ["r²SCAN+U+rVV10 single point, 14 runs (22 atoms, spin-polarised): from 8 s to 14 s (both of those: 32 k-points) on 16 vCPUs (AMD EPYC), summing to 2.5 min.", "UppASD, classical Heisenberg Monte Carlo temperature scan with the model's ground state (1 spin and 7 couplings per cell, supercells of some thousands of spins): 29 s on 16 vCPUs (AMD EPYC).", "Together these used 47 vCPU-minutes."]}}